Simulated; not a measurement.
{"formula": "La2Ge2Bi", "space_group": "P4/mbm", "property": "Bader charges", "method": {"name": "r²SCAN+rVV10, with Bader's analysis of the density", "program": "our DFT code", "known_error": "In our tests on over 100 crystals, our DFT code's and VASP's mean charges of an element differed by 0.01 e in the median, and by about 0.3 e at most, in perchlorates, where our DFT code's match a calculation with all the electrons."}, "notes": ["A Bader charge is not an oxidation state: in a salt it's usually smaller, and in an alloy it also counts how the atoms share the space.", "Our own script averages the atoms' charges, and gives any maximum of the density on a bond between two like atoms of a non-metal or metalloid to those atoms.", "Electrons between the atoms, as in an electride, count as an atom's unless the density has a maximum there.", "The values leave out spin–orbit coupling."], "values": {"mean_charges_e": {"La": 1.4, "Ge": -1.1, "Bi": -0.62}, "mean_basin_volumes_Å3": {"La": 24.0, "Ge": 26.3, "Bi": 34.8}}, "structure": {"cell": {"a": 7.818, "c": 4.433}, "sites": [["La", "4g", 0.1791, 0.6791, 0], ["Ge", "4h", 0.3857, 0.8857, 0.5], ["Bi", "2b", 0, 0, 0.5]], "relaxed_in": "r²SCAN+rVV10", "starting_structure": "a calculated one from the Alexandria database"}, "ground_state": {"method": "r²SCAN+rVV10", "program": "our DFT code", "energy_above_hull_meV_per_atom": 92, "magnetic_order": "none"}, "run_times": {"this_property": ["Our DFT code, r²SCAN+rVV10 single point with Bader charges (10 atoms, 350 k-points): 38 s on 4 vCPUs (Intel Xeon)."]}}